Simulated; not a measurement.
{"property": "core-level binding energies and their shifts (XPS)", "surface": "bare NiSi(010), in the setting Pnma, whose b is the shortest axis", "species": "W(NtBu)2(NMe2)2 (bis(tert-butylimido)bis(dimethylamido)tungsten), adsorbed whole. Its W is bonded to 1 Ni of the surface; 3 of its N are each bonded to 1 Si of the surface.", "structure_from": "r²SCAN+rVV10 in our DFT code relaxed it, after a search with a learned potential. It's the lowest structure found in which the adsorbate stays whole, and its reactions, which may lead lower, weren't searched for. In that functional it lies at -3.80 eV from the clean slab and the free adsorbate.", "series": ["Core levels after adsorption of compounds of W on bare NiSi(010), in the setting Pnma, whose b is the shortest axis, changing the ligands"], "slab": "The slab was cut from the bulk crystal, with 5 atomic layers. The lowest 2 are held at the bulk's places. Its pattern was then repeated in a wider cell. Here its cell has 80 Ni, 80 Si, W, 12 C, 4 N and 30 H in all, on 2.26 nm², which makes 0.44 of the added species per nm². This five-layer slab takes a (1×2) distortion of up to 0.5 Å, which is calculated and not a measured one, and an adsorbate can change it. The clean face is metastable, as a rearranged form of a slab of 80 atoms lies about 0.1 eV lower in r²SCAN+rVV10.", "definition": "A binding energy is the energy that takes one electron out of that atom's core shell, with the other electrons relaxed and the nuclei held, as in the main line of an X-ray photoelectron spectrum (XPS). It counts from the Fermi level. For a shift from a gas, the clean face's work function is added. A shift is this line less the other, so that a positive one is a higher binding energy. Its initial-state part is the change in the depth of the shell's Kohn–Sham level without a hole, and its final-state part is the rest, which is negative where the hole is better screened. Satellites, multiplets and vibrations are left out.", "method": "Plane-wave PAW DFT in VASP 6.6.1, in r²SCAN, RPBE and PBEsol, all on that one structure, with a cutoff of 450 eV, real-space projectors, Gaussian smearing of 0.15 eV, a shifted 2×2 mesh, and the Coulomb kernel cut off across the vacuum. The PAW files are Ni, Si_GW, W_sv_GW, C, N_GW and H. Each energy is the difference of two self-consistent total energies, with and without the hole (ΔSCF). The hole is spherical and has no spin, and the rest of the core is frozen. The runs have no spin. The electron goes to the Fermi level. Our own classical correction, for a charge and its mirror image with the calculated dipole, takes out the repulsion of the hole's periodic images. Charges are Bader's, from critic2, and count the hole's own. They're only a rough guide to a shift, since a hole makes its atom's basin swell, and the border between two atoms of one element moves easily. So a species' gain of Bader electrons overstates what the hole draws from the slab, most of all where its atom is bonded to the surface. A bond here is a distance within about 0.4 Å of the sum of two covalent radii.", "scale": "The calculation gives only differences, so each functional is made to match one measured line of each element, which no shift depends on: W 4f7/2 at 31.4 eV from the Fermi level in tungsten (as given by the X-Ray Data Booklet); N 1s at 405.52 eV in NH3 gas (as given by Jana and Herbert, 2023); C 1s at 290.84 eV in CH4 gas (as given by Wang and Chong, 2025); Ni 2p3/2 at 852.8 eV from the Fermi level in NiAl (as given by Hsu et al., 1988); Si 2p3/2 at 107.1 eV in SiH4 gas (our estimate from the 107.3 eV that Ozaki et al., 2016 give for Si 2p, which we take for the doublet's centre).", "known_errors": "Our lab check was on faces of metals, clean and with atoms or small molecules. r²SCAN missed 19 measured shifts of the substrate's own top atoms by 0.07 eV on average, or 20% of their mean size (RPBE by 0.06 eV and PBEsol by 0.06 eV), and by 0.1 at most, and had the right sign in 15 of the 15 of 0.2 eV or more. It missed 34 binding energies by 0.20 eV on average, or 0.05% (RPBE by 0.26 eV and PBEsol by 0.27 eV), and by 0.7 at most. In a change of those from one species or surface to another it missed by 0.29 eV, or 23% of the changes' mean size. That met our own marks. It had no case like this one, with such a species on this sort of substrate, so these values' errors may be larger. A transition metal's own line in a compound is less sure: r²SCAN missed 6 measured shifts of Ti, Cr, Fe and Co between gases by 0.45 eV on average, or 18% (HSE06 by 0.30 eV). The scale of W and Ni is set in a metallic crystal, and carries over to other materials less well. On such scales r²SCAN's binding energies of gases were off from measurements by -0.1 to +0.1 eV for Sn, -1.2 to -0.3 eV for Ti, -1.1 to -0.3 eV for Cr, +0.3 to +0.4 eV for Fe and +0.2 to +0.9 eV for Co (at most 0.3%), and no other element was tested. A distance between such a line and another element's has that error too, and shifts between like compounds should be surer. On the molecules by which we chose the PAW files, r²SCAN's shifts differed on average from those of all-electron PySCF, whose whole core relaxes, by 0.07 eV for W (1%; 4 molecules; 0.03 eV in the final-state part alone), 0.04 eV for N (1%; 8 molecules; 0.02 eV in the final-state part alone), 0.05 eV for C (1%; 10 molecules; 0.03 eV in the final-state part alone), 0.08 eV for Ni (8%; 3 molecules; 0.23 eV in the final-state part alone) and 0.18 eV for Si (7%; 6 molecules; 0.11 eV in the final-state part alone). In tests on Al, Cu or Ru, a line moved by 0.02 eV on average and 0.07 at most with the holes twice as far apart, at the same coverage (6 holes, in PBEsol); by 0.01 eV on average and 0.02 at most with a finer k-mesh (6 holes, in PBEsol); by 0.04 eV on average and 0.14 at most with a cutoff of 600 eV and exact projectors (6 holes, in r²SCAN). At the top of a tall species the holes' distance moved one by 0.11 eV. No thicker slab of a metal was tested. No shift of a surface species from a free molecule was checked against measurements, and such a one also has the error of the face's vacuum level. The lines are for this coverage, and include the field of the species in the other cells. In three PBEsol tests outside metals, a quarter of the coverage moved a line by 0.14 to 0.37 eV, or 14 to 27% of the species' change to the vacuum level. A line also depends on its structure: bonds 0.02 Å shorter moved one molecule's Hf 4f by 0.22 eV.", "doubts_on_the_structure": ["It counts as whole, but has 1 W–N bond stretched by over 18%, and so has gone part of the way to a reaction."], "substrate": {"about": "Its own lines are of a hole in a supercell of 96 atoms of the bulk crystal, at the slab's calculated lattice. The scales' crystals have lattices of their own, so even a pure metal's line can differ a little from the one that sets its scale.", "binding_energy_eV": {"Ni 2p3/2": {"r²SCAN": 853.74, "RPBE": 853.68, "PBEsol": 853.66}, "Si 2p3/2": {"r²SCAN": 99.57, "RPBE": 99.68, "PBEsol": 99.77}}, "clean_face's_work_function_eV": {"r²SCAN": 4.72, "RPBE": 4.54, "PBEsol": 4.73}, "work_function_with_the_species_in_r²SCAN_eV": 3.59}, "lines": [{"line": "W 4f7/2", "atom": "W1", "which_is": "W in W(NtBu)2(NMe2)2, bonded to 4 N, and to Ni of the surface", "atoms_like_it_with_itself": 1, "bond_lengths_ang": {"N": [1.75, 1.99, 2.29, 2.34], "surface Ni": [2.53]}, "height_over_the_clean_face's_outermost_heavy_atom_ang": 1.9, "binding_energy_eV": {"r²SCAN": 32.49, "RPBE": 32.41, "PBEsol": 32.39}, "shifts": [{"from": "free W(NtBu)2(NMe2)2's W bonded to 4 N", "eV": {"r²SCAN": -0.93, "RPBE": -0.92, "PBEsol": -0.74}, "initial-state_part_in_r²SCAN_eV": 2.09, "final-state_part_in_r²SCAN_eV": -3.02}], "in_r²SCAN": {"bader_charge_without_and_with_the_hole_e": [1.94, 1.48], "species'_gain_of_bader_electrons_with_the_hole": 1.19, "correction_for_the_hole's_images_already_included_eV": 0.0}}, {"line": "N 1s", "atom": "N2", "which_is": "N in W(NtBu)2(NMe2)2, bonded to 2 C and W, and to Si of the surface", "atoms_like_it_with_itself": 2, "bond_lengths_ang": {"C": [1.46, 1.48], "W": [2.34], "surface Si": [1.82]}, "height_over_the_clean_face's_outermost_heavy_atom_ang": 1.9, "binding_energy_eV": {"r²SCAN": 399.17, "RPBE": 399.19, "PBEsol": 399.32}, "shifts": [{"from": "free W(NtBu)2(NMe2)2's N bonded to 2 C and W", "eV": {"r²SCAN": 0.57, "RPBE": 0.46, "PBEsol": 0.56}, "initial-state_part_in_r²SCAN_eV": 2.42, "final-state_part_in_r²SCAN_eV": -1.85}], "in_r²SCAN": {"bader_charge_without_and_with_the_hole_e": [-1.5, -1.33], "species'_gain_of_bader_electrons_with_the_hole": 0.58, "range_of_the_like_atoms'_initial-state_shifts_from_this_one_eV": [0.0, 0.14], "correction_for_the_hole's_images_already_included_eV": -0.01}}, {"line": "C 1s", "atom": "C3", "which_is": "C in W(NtBu)2(NMe2)2, bonded to 3 H and N", "atoms_like_it_with_itself": 4, "bond_lengths_ang": {"H": [1.09, 1.09, 1.1], "N": [1.46]}, "height_over_the_clean_face's_outermost_heavy_atom_ang": 2.4, "binding_energy_eV": {"r²SCAN": 285.51, "RPBE": 285.47, "PBEsol": 285.44}, "shifts": [{"from": "free W(NtBu)2(NMe2)2's C bonded to 3 H and N", "eV": {"r²SCAN": -0.64, "RPBE": -0.77, "PBEsol": -0.66}, "initial-state_part_in_r²SCAN_eV": 1.42, "final-state_part_in_r²SCAN_eV": -2.06}], "in_r²SCAN": {"bader_charge_without_and_with_the_hole_e": [0.34, -0.8], "species'_gain_of_bader_electrons_with_the_hole": 0.52, "range_of_the_like_atoms'_initial-state_shifts_from_this_one_eV": [-0.07, 0.09], "correction_for_the_hole's_images_already_included_eV": -0.01}}, {"line": "N 1s", "atom": "N4", "which_is": "N in W(NtBu)2(NMe2)2, bonded to C and W, and to Si of the surface", "atoms_like_it_with_itself": 1, "bond_lengths_ang": {"C": [1.52], "W": [1.99], "surface Si": [1.79]}, "height_over_the_clean_face's_outermost_heavy_atom_ang": 2.0, "binding_energy_eV": {"r²SCAN": 397.42, "RPBE": 397.45, "PBEsol": 397.64}, "shifts": [{"from": "free W(NtBu)2(NMe2)2's N bonded to C and W", "eV": {"r²SCAN": 0.08, "RPBE": 0.01, "PBEsol": 0.1}, "initial-state_part_in_r²SCAN_eV": 2.22, "final-state_part_in_r²SCAN_eV": -2.14}], "in_r²SCAN": {"bader_charge_without_and_with_the_hole_e": [-1.53, -1.37], "species'_gain_of_bader_electrons_with_the_hole": 0.79, "correction_for_the_hole's_images_already_included_eV": 0.0}}, {"line": "N 1s", "atom": "N5", "which_is": "N in W(NtBu)2(NMe2)2, bonded to C and W", "atoms_like_it_with_itself": 1, "bond_lengths_ang": {"C": [1.45], "W": [1.75]}, "height_over_the_clean_face's_outermost_heavy_atom_ang": 3.4, "binding_energy_eV": {"r²SCAN": 397.35, "RPBE": 397.36, "PBEsol": 397.57}, "shifts": [{"from": "free W(NtBu)2(NMe2)2's N bonded to C and W", "eV": {"r²SCAN": 0.01, "RPBE": -0.08, "PBEsol": 0.03}, "initial-state_part_in_r²SCAN_eV": 2.25, "final-state_part_in_r²SCAN_eV": -2.24}], "in_r²SCAN": {"bader_charge_without_and_with_the_hole_e": [-1.12, -1.11], "species'_gain_of_bader_electrons_with_the_hole": 0.92, "correction_for_the_hole's_images_already_included_eV": -0.01}}, {"line": "C 1s", "atom": "C6", "which_is": "C in W(NtBu)2(NMe2)2, bonded to N and 3 C", "atoms_like_it_with_itself": 2, "bond_lengths_ang": {"N": [1.52], "C": [1.53, 1.54, 1.54]}, "height_over_the_clean_face's_outermost_heavy_atom_ang": 3.1, "binding_energy_eV": {"r²SCAN": 286.15, "RPBE": 286.13, "PBEsol": 286.21}, "shifts": [{"from": "free W(NtBu)2(NMe2)2's C bonded to N and 3 C", "eV": {"r²SCAN": -0.12, "RPBE": -0.25, "PBEsol": -0.17}, "initial-state_part_in_r²SCAN_eV": 1.66, "final-state_part_in_r²SCAN_eV": -1.78}], "in_r²SCAN": {"bader_charge_without_and_with_the_hole_e": [0.37, -0.67], "species'_gain_of_bader_electrons_with_the_hole": 0.62, "range_of_the_like_atoms'_initial-state_shifts_from_this_one_eV": [0.0, 0.14], "correction_for_the_hole's_images_already_included_eV": -0.02}}, {"line": "C 1s", "atom": "C7", "which_is": "C in W(NtBu)2(NMe2)2, bonded to 3 H and C", "atoms_like_it_with_itself": 6, "bond_lengths_ang": {"H": [1.09, 1.09, 1.09], "C": [1.54]}, "height_over_the_clean_face's_outermost_heavy_atom_ang": 4.2, "doubt": "The hole draws much of an electron from the slab, although it lies over 4 Å above the surface. That state may be weak in a spectrum, whose main line would then lie higher.", "binding_energy_eV": {"r²SCAN": 285.13, "RPBE": 285.19, "PBEsol": 285.12}, "shifts": [{"from": "free W(NtBu)2(NMe2)2's C bonded to 3 H and C", "eV": {"r²SCAN": 0.0, "RPBE": -0.1, "PBEsol": -0.04}, "initial-state_part_in_r²SCAN_eV": 1.35, "final-state_part_in_r²SCAN_eV": -1.35}], "in_r²SCAN": {"bader_charge_without_and_with_the_hole_e": [0.03, -1.09], "species'_gain_of_bader_electrons_with_the_hole": 0.54, "range_of_the_like_atoms'_initial-state_shifts_from_this_one_eV": [-0.19, 0.27], "correction_for_the_hole's_images_already_included_eV": -0.08}}, {"line": "Ni 2p3/2", "atom": "Ni8", "which_is": "surface Ni bonded to 4 Si, and to W of the species", "atoms_like_it_with_itself": 1, "bond_lengths_ang": {"Si": [2.23, 2.27, 2.29, 2.33], "species W": [2.53]}, "height_over_the_clean_face's_outermost_heavy_atom_ang": 0.1, "binding_energy_eV": {"r²SCAN": 853.31, "RPBE": 853.25, "PBEsol": 853.23}, "shifts": [{"from": "the substrate's own line", "eV": {"r²SCAN": -0.43, "RPBE": -0.43, "PBEsol": -0.44}, "initial-state_part_in_r²SCAN_eV": -0.39, "final-state_part_in_r²SCAN_eV": -0.04}], "in_r²SCAN": {"bader_charge_without_and_with_the_hole_e": [-0.66, -0.29], "correction_for_the_hole's_images_already_included_eV": 0.0}}, {"line": "Si 2p3/2", "atom": "Si9", "which_is": "surface Si bonded to 4 Ni and Si, and to N of the species", "atoms_like_it_with_itself": 3, "bond_lengths_ang": {"Ni": [2.25, 2.35, 2.36, 2.38], "Si": [2.45], "species N": [1.87]}, "height_over_the_clean_face's_outermost_heavy_atom_ang": 0.0, "binding_energy_eV": {"r²SCAN": 99.67, "RPBE": 99.75, "PBEsol": 99.84}, "shifts": [{"from": "the substrate's own line", "eV": {"r²SCAN": 0.1, "RPBE": 0.07, "PBEsol": 0.07}, "initial-state_part_in_r²SCAN_eV": -0.02, "final-state_part_in_r²SCAN_eV": 0.12}], "in_r²SCAN": {"bader_charge_without_and_with_the_hole_e": [0.86, 0.11], "range_of_the_like_atoms'_initial-state_shifts_from_this_one_eV": [-0.04, 0.06], "correction_for_the_hole's_images_already_included_eV": 0.0}}], "agreement_of_the_functionals": {"shifts_whose_sign_they_agree_on": 5, "shifts_whose_sign_they_disagree_on": 0, "other_shifts_within_0.1_eV_of_zero_in_one_or_more": 4, "their_mean_span": "0.10 eV, or 31% of the shifts' mean size"}, "clean_face's_top_atoms'_binding_energies_in_r²SCAN_eV": ["Si bonded to 4 Ni and Si, 0.0 Å deep: 98.99", "Ni bonded to 4 Si, 0.0 Å deep: 852.90", "Si bonded to 5 Ni, 0.0 Å deep: 99.49", "Ni bonded to 5 Si, 0.1 Å deep: 852.82", "Ni bonded to 6 Si, 1.4 Å deep: 853.49", "Si bonded to 6 Ni and Si, 1.7 Å deep: 99.35", "Ni bonded to 6 Si, 2.0 Å deep: 853.55"], "structure": {"about": "In Å, with z along the outward normal. The atoms with lines are numbered, and the rest of the species and the slab's nearest atoms follow.", "cell_ang": [[15.057, 0.0, 0.0], [-1.294, 15.001, 0.0], [0.0, 0.0, 24.0]], "atoms": ["W1 0.00 0.00 0.00", "N2 -1.72 -1.59 -0.01", "C3 -3.04 -1.14 0.42", "N4 -1.42 1.40 0.06", "N5 0.65 -0.64 1.49", "C6 -2.09 2.13 1.20", "C7 2.67 -1.72 2.31", "Ni8 0.86 -1.52 -1.82", "Si9 2.06 1.84 -1.89", "C -1.85 3.65 1.16", "C -3.62 1.96 1.18", "C -1.56 1.60 2.53", "H -2.14 4.06 0.18", "H -0.83 3.94 1.38", "H -2.50 4.13 1.89", "H -3.95 0.95 1.38", "H -4.05 2.61 1.95", "H -4.03 2.28 0.22", "H -0.49 1.76 2.62", "H -1.75 0.53 2.63", "H -2.06 2.12 3.35", "C 0.47 -2.31 3.30", "C 1.29 -1.17 2.68", "C 1.40 -0.08 3.76", "H -0.55 -2.00 3.52", "H 0.44 -3.18 2.64", "H 0.94 -2.61 4.23", "H 1.90 0.81 3.39", "H 0.41 0.21 4.11", "H 1.96 -0.46 4.61", "H 2.59 -2.40 1.46", "H 3.08 -2.28 3.16", "H 3.37 -0.93 2.06", "C -1.43 -2.83 0.74", "H -0.41 -3.16 0.54", "H -1.55 -2.63 1.80", "H -2.12 -3.62 0.43", "H -3.37 -0.29 -0.16", "H -3.00 -0.87 1.48", "H -3.77 -1.95 0.30", "C 1.21 2.96 0.45", "N 1.58 1.64 -0.10", "C 2.82 1.24 0.63", "H 0.40 3.39 -0.12", "H 2.07 3.64 0.39", "H 0.92 2.86 1.50", "H 3.15 0.26 0.30", "H 2.61 1.23 1.70", "H 3.62 1.97 0.43", "Si -1.67 1.88 -1.65", "Si -1.35 -1.82 -1.78", "Ni -1.63 4.13 -1.90", "Ni 4.29 2.16 -2.02", "Si 1.20 0.09 -3.37", "Si 0.93 -2.93 -3.63", "Ni -3.89 2.73 -2.06", "Si 2.93 -2.58 -2.00", "Ni 0.19 2.26 -3.25", "Ni 2.34 3.77 -3.23", "Ni 3.11 -0.29 -2.09", "Ni -5.01 0.37 -2.00", "Ni -0.32 -3.96 -2.08", "Si -5.16 -1.83 -2.06", "Ni -1.09 0.07 -3.14", "Ni -2.59 -5.30 -1.97", "Si 4.34 0.74 -3.67", "Si -2.74 6.19 -2.00", "Si 1.77 5.63 -1.95", "Si -6.19 2.40 -2.01", "Si 1.63 2.24 -5.10", "Ni -3.22 -1.41 -3.29", "Ni 0.46 -1.29 -5.17", "Si -3.29 0.88 -3.33"]}, "run_times": ["the ground state of a slab in VASP, in PBEsol and then RPBE and then r²SCAN (207 atoms): 3,092 s on 32 vCPUs (Intel Xeon).", "a core hole of a slab in VASP, in PBEsol and then RPBE and then r²SCAN, 9 runs (207 atoms): 3,110 to 4,722 s each on 32 vCPUs (AMD EPYC, Intel Xeon)."]}